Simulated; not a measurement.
{"formula": "Ba5Ta4O15", "space_group": "P-3m1", "property": "relaxed structure and ground state", "method": {"name": "revPBE", "program": "dft", "in_general": "The crystal is relaxed with density functional theory in a plane-wave PAW code, using revPBE, a GGA functional, with spin. DFT starts from a learned potential's guess (PET-MAD or PET-OMat) where that lies near the starting structure, and from the starting structure too where the guess goes far. A few collinear magnetic orders are tried wherever a moment survives, and the relaxation keeps the starting symmetry unless such an order lowers it. All this is at 0 K, for perfectly ordered crystals, without zero-point energy, spin–orbit coupling, a Hubbard U or long-range dispersion forces."}, "values": {"volume_Å3_per_atom": 15.05, "density_g_per_cm3": 7.59, "formation_energy_eV_per_atom": -2.859, "band_gap_eV": 3.21, "least_direct_gap_eV": 3.24, "magnetic_order": "none"}, "structure": {"cell": {"a": 5.879, "c": 12.067}, "sites": [["Ba", "1a", 0, 0, 0], ["Ba", "2d", "1/3", "2/3", 0.2109], ["Ba", "2d", "1/3", "2/3", 0.5672], ["Ta", "2c", 0, 0, 0.3122], ["Ta", "2d", "1/3", "2/3", 0.8969], ["O", "3e", 0.5, 0, 0], ["O", "6i", 0.1623, 0.8377, 0.3844], ["O", "6i", 0.1695, 0.8305, 0.8105]], "relaxed_in": "revPBE", "starting_structure": "a measured one from the Crystallography Open Database", "before_relaxation": {"space_group": "P-3m1", "cell": {"a": 5.789, "c": 11.82}, "sites": [["Ba", "1a", 0, 0, 0], ["Ba", "2d", "1/3", "2/3", 0.2128], ["Ba", "2d", "1/3", "2/3", 0.5696], ["Ta", "2c", 0, 0, 0.3141], ["Ta", "2d", "1/3", "2/3", 0.8971], ["O", "3e", 0.5, 0, 0], ["O", "6i", 0.1641, 0.8359, 0.3841], ["O", "6i", 0.1679, 0.8321, 0.8078]]}}, "measured": ["Measured at 298 K: a = 5.789 Å and c = 11.820 Å (Hojamberdiev et al., Dalton Transactions, 2016; COD 7039792). The relaxed volume is 5.3% larger. In the measured cell, the relaxed fractional coordinates put every atom within 0.04 Å of its measured place."], "notes_on_the_results": {"notes": ["Relaxed Ba₅Ta₄O₁₅: space group P-3m1, 24 atoms in the primitive cell, 15.05 Å³ per atom, 7.59 g/cm³", "Neighbours: Ba1 and Ba2 have 12 O at 2.72 to 3.06 Å [BaO₁₂ cuboctahedron]. Ba3 has 12 O (3 at 2.81, 6 at 3.00 and 3 at 3.38 Å) [BaO₁₂ anticuboctahedron]. Ta1 has 6 O (3 at 1.87 and 3 at 2.27 Å) [TaO₆ octahedron, uneven bonds, angles 82 to 100°]. Ta2 has 6 O (3 at 1.97 and 3 at 2.10 Å) [TaO₆ octahedron, angles 88 to 95°]. O1 has 2 Ta at 2.10 Å (180° apart) and 4 Ba (2 at 2.94 and 2 at 3.06 Å). O2 has 1 Ta at 1.87 Å and 4 Ba (1 at 2.72, 1 at 2.81 and 2 at 3.00 Å). O3 has 2 Ta at 1.97 and 2.27 Å (171° apart) and 4 Ba (1 at 2.87, 2 at 2.95 and 1 at 3.38 Å). The shortest Ba–Ta distance is 3.61 Å and Ba–Ba 3.76 Å.", "Formation energy: −2.859 eV per atom, from bcc Ba (space group Im-3m), bcc Ta (space group Im-3m) and O₂ molecules.", "Magnetism: no moments survive from a start with parallel spins.", "Band gap (revPBE): 3.21 eV, indirect, from A to Γ. At their nearest, the two edges' k-points lie 0.26 Å⁻¹ apart. The least direct gap is 3.24 eV, at A."]}, "run_times": {"this_calculation": ["revPBE single point, 2 runs (24 atoms): 11 s (36 k-points, spin-polarised) and 11 s (144 k-points) on 4 vCPUs (AMD EPYC).", "revPBE relaxation (24 atoms, 36 k-points, 8 steps): 14 s on 4 vCPUs (AMD EPYC).", "revPBE single point with band energies (24 atoms, 36 k-points, bands at 47 k-points): 6 s on 16 vCPUs (AMD EPYC).", "revPBE single point with band energies (24 atoms, 36 k-points, bands at 9 k-points): 7 s on 4 vCPUs (AMD EPYC).", "Together these used 4.5 vCPU-minutes."]}}